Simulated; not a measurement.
{"formula": "PbO", "space_group": "Aem2", "property": "one free layer's structure and bands, and the energy to peel it off the crystal", "method": {"name": "r²SCAN+rVV10, with HSE06 for the gap that is marked so", "program": "dft", "known_error": "In our tests its exfoliation energies lay within the wide scatter of measurements for three crystals and 35% under the one measurement for a fourth, the gaps of 11 monolayers were on average a fifth narrower than tunnelling spectra give on a substrate (which itself narrows them), and the ionisation energies of three dichalcogenides were within 0.15 eV of the usual values on a substrate, so that with the narrow gaps their affinities came out 0.4 to 0.6 eV too large, while wide-gap BN's ionisation energy was 1.5 eV too small. Those tests were all without HSE06."}, "notes": ["Here k is in the reciprocal vectors of the layer's cell.", "The layer's other figures leave out spin–orbit coupling.", "The layer was relaxed with about 14 Å of vacuum between its images, keeping its symmetry, and wasn't tested for distortions or unstable vibrations. Its cell is converged to about 0.3% by its stress, with any steps made between relaxations in fixed cells.", "The space group and the ground state are the bulk crystal's, as are the sizes of the errors in the later notes, though their warnings about the method hold for the layer too.", "The remaining notes are on the crystal's structure and ground state.", "The gap in r²SCAN+rVV10 is typically 20 to 30% too narrow, by our tests.", "With spin–orbit coupling a gap in r²SCAN+rVV10 is usually too narrow, so it needn't be nearer the real one than the gap without."], "caution": "Some of these results are doubtful; see the notes after them.", "structure": {"free_layer": {"layer_group_in_its_standard_setting": "cm2e", "cell": {"a": 3.515, "b": 3.515, "gamma": 92.3}, "columns": ["element", "x", "y", "height_Å"], "atoms": [["Pb", 0.7437, 0.7563, -1.386], ["Pb", 0.2437, 0.2563, 1.386], ["O", 0.3, 0.2, -0.807], ["O", 0.8, 0.7, 0.807]], "relaxed_in": "r²SCAN+rVV10"}, "bulk_crystal": {"cell": {"a": 6.057, "b": 4.871, "c": 5.07}, "sites": [["Pb", "4c", 0.229, 0.25, 0], ["O", "4c", 0.1344, 0.25, 0.444]], "relaxed_in": "r²SCAN+rVV10", "starting_structure": "a calculated one from the Open Quantum Materials Database"}}, "values": {"exfoliation_energy_meV_per_Å2": 22.7, "exfoliation_energy_meV_per_atom": 70, "layer_band_gap_eV": 2.93, "layer_gap_is_direct": null, "layer_least_direct_gap_eV": 2.98, "layer_least_direct_gap_at": "a point near k = (0.43, 0)", "layer_band_gap_hse06_eV": 3.48, "layer_band_gap_with_spin_orbit_eV": 2.71, "layer_ionisation_energy_eV": 5.09, "layer_electron_affinity_eV": 2.16, "layer_magnetic_order": "none", "layer_thickness_between_outermost_nuclei_Å": 2.77, "layer_strain_when_freed_percent": 0.0, "layer_spacing_in_the_crystal_Å": 6.06, "shortest_contact_between_layers_Å": 3.87}, "ground_state": {"method": "r²SCAN+rVV10", "program": "dft", "energy_above_hull_meV_per_atom": 36, "magnetic_order": "none"}, "notes_on_the_results": {"notes": ["The layer's gap comes out indirect, with its valence top at a point near k = (0.39, 0) and its conduction bottom at a point near k = (0.44, 0), but by under 0.1 eV, too little for the method to settle.", "In HSE06, by the DFT code, at the same positions and without spin–orbit coupling, the layer's gap is 3.48 eV, direct or nearly so. The crystal's gap in HSE06 is 2.56 eV.", "In the DFT code's r²SCAN+rVV10, the layer's gap is 2.71 eV with spin–orbit coupling and 2.93 eV without.", "The shortest contact between the crystal's layers is Pb–O, which may be partly a chemical bond, unlike those in the van der Waals crystals of our tests.", "The remaining notes are on the crystal's structure and ground state.", "The crystal lies 36 meV per atom above another structure of this formula, a measured one (COD 9012701) in space group P4/nmm."]}, "run_times": {"this_property": ["r²SCAN+rVV10 single point, 6 runs (4 atoms): from 5 s (32 k-points, cell with vacuum) to 9 s (245 k-points) on 4 vCPUs (AMD EPYC), summing to 42 s.", "r²SCAN+rVV10 relaxation in a fixed cell, 3 runs (4 atoms, 49 k-points, cell with vacuum): from 9 s (4 steps) to 11 s (5 steps) on 4 vCPUs (AMD EPYC), summing to 30 s.", "r²SCAN+rVV10 single point with band energies, 4 runs (4 atoms, cell with vacuum): from 9 s (48 k-points, bands at 26 k-points) to 14 s (49 k-points, bands at 69 k-points) on 4 vCPUs (AMD EPYC), summing to 44 s.", "HSE06 single point with band energies, 2 runs (4 atoms): 9 s (128 k-points, bands at 3 k-points) and 10 s (50 k-points, bands at 5 k-points) on 16 vCPUs (AMD EPYC).", "r²SCAN+rVV10+SOC single point with band energies (4 atoms, 32 k-points, bands at 15 k-points, cell with vacuum): 13 s on 4 vCPUs (AMD EPYC).", "r²SCAN+rVV10+SOC single point with band energies (4 atoms, 32 k-points, with a search for the band edges over many further k-points, cell with vacuum): 4 s on 16 vCPUs (AMD EPYC).", "Together these used 15 vCPU-minutes."]}}